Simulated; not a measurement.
{"formula": "LaZn2In2", "space_group": "I4/mmm", "property": "optical response and colour of a metal", "method": {"name": "r²SCAN", "program": "dft", "known_error": "In our tests on 21 metals, its reflectance near 633 nm missed the measured one by 4 percentage points in the median, but by 19 to 28 in copper, TiN and AuAl₂, and in an earlier test by 38 in VN."}, "notes": ["The spectrum is that of independent particles, without local fields or spin–orbit coupling. The free electrons' damping isn't calculated, but taken as 0.1 eV. The transitions between bands are smeared by 0.1 eV, and their lifetimes, which would smooth peaks and dips, are left out.", "A reflectance is a flat surface's at normal incidence, and the colour is that of its mirror reflection in daylight. They and ε are means over polarisations. The film is free-standing and has that mean ε, and the sunlight is AM1.5G. The sphere is far smaller than the wavelength, and a value for a range is a mean over photon energy.", "r²SCAN misplaces the f levels of La, so the transitions from or to them are unreliable.", "The lowest plasmon is taken as the first energy at which ε₁ rises through zero with an ε₂ under 2, or under 5 if that zero is sharp. The strongest peak of energy loss can lie far higher. Over 8 eV ε₁ often grazes zero, so the plasmon can be many eV wide, and another zero could have counted. Its energy hasn't been tested against measurement."], "structure": {"cell": {"a": 4.44, "c": 11.431}, "sites": [["La", "2a", 0, 0, 0], ["Zn", "4e", 0, 0, 0.3952], ["In", "4d", 0, 0.5, 0.25]], "relaxed_in": "r²SCAN", "starting_structure": "a calculated one from the Open Quantum Materials Database"}, "values": {"unscreened_plasma_energy_of_free_electrons_eV": 4.55, "least_unscreened_plasma_energy_over_polarisations_eV": 3.58, "polarisation_of_plasmon_and_onset": "across c", "lowest_plasmon_eV": 12.19, "interband_onset_eV": null, "reflectance_percent": {"450 nm": 59, "550 nm": 57, "633 nm": 59, "650 nm": 59}, "permittivity_at_633_nm": {"ε1": -1.5, "ε2": 26}, "interband_ε2": {"0.5 eV": 26, "0.75 eV": 36, "1 eV": 34, "1.25 eV": 29, "1.5 eV": 26, "2 eV": 25, "3 eV": 16, "5 eV": 5.8}, "plasmonic_quality_−ε1/ε2_at_633_nm": 0.06, "colour_CIELAB": {"L*": 80, "a*": 1, "b*": -1, "C*": 2}, "sunlight_absorbed_by_an_opaque_piece_percent": 40, "daylight_through_a_10_nm_film_percent": 18, "width_of_hyperbolic_range_eV": 0.0, "absorption_of_a_small_sphere_in_water_um2_per_um3": {"400 to 700 nm": 12, "700 to 1350 nm": 4.6}, "mean_interband_ε2_from_800_to_2500_nm": 31}, "ground_state": {"method": "r²SCAN", "program": "dft", "energy_above_hull_meV_per_atom": 0, "magnetic_order": "none"}, "notes_on_the_results": {"notes": ["The free electrons' plasma energy is 4.55 eV (5.0 across c and 3.6 along c). The plasmon is given for light polarised across c, where the crystal conducts best. That polarisation's ε₁ first rises through zero at 1.37 eV, but with an ε₂ of 27 that is too damped to count as a plasmon. The lowest zero that is sharp, or has little loss, is the plasmon at 12.19 eV.", "Up to 8 eV, the mean ε₂ of the transitions between bands has a local peak of 38 at 0.8 eV. For light polarised across c, the ε₂ of the transitions between bands is already over 1 at 0.3 eV, the lowest energy that is looked at, so no onset is given. A clear window, in which it stays under 1 just above the plasmon, is looked for only where the plasmon lies under 5 eV.", "At 633 nm, by axis, ε is −2.4 + 29i across c and 0.13 + 22i along c. Depending on the polarisation, it reflects 61% across c and 55% along c, a contrast of 6 points.", "The absorption of a small sphere of it in water has no strong, clear peak between 0.5 and 5 eV, but rises to 76 μm² per μm³ by 5 eV. The sphere's plasmon needs ε₁ near −3.5 and a small ε₂.", "From 1.85 eV to 2.78 eV, ε₁ is negative for one polarisation and positive for another, and that is the widest of several such stretches. But to count as hyperbolic it has to be larger in size than ε₂ in both, and no such range is 0.05 eV wide. Within that stretch it comes nearest at 2.44 eV, where ε is −5.8 + 23i across c and 3.6 + 19i along c."]}, "run_times": {"this_property": ["r²SCAN single point with independent-particle optics (5 atoms, 512 k-points, 45 empty bands, k·p interpolation between the k-points): 3.5 min on 4 vCPUs (AMD EPYC)."]}}